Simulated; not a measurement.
{"formula": "C26H24MnN6O2S2", "space_group": "P-1", "property": "electric field gradients and quadrupole couplings", "method": {"name": "r²SCAN+rVV10", "program": "dft", "known_error": "In our tests on 74 crystals, none a known magnet or with a U, 83 quadrupole couplings lay typically 10% from the measured ones, but small ones can be far off, and in four salts with nearly degenerate d orbitals Fe's Mössbauer splittings were mostly 1.6 to 3 times too large."}, "notes": ["The gradients are for atoms at rest. Vzz is the tensor's principal value of largest size. A coupling is the size of eQVzz/h, for the isotope's tabulated quadrupole moment Q (Stone, IAEA, INDC(NDS)-0833, 2021). A site's number counts its element's sites in the structure's order.", "The gradients are those of the magnetic state, whose order, uneven filling of the orbitals or slight distortion can give a site a gradient or an asymmetry that the structure's symmetry forbids. Where it makes a site's atoms differ, the largest is given. An NQR line leaves out the hyperfine field of that order, which would split it.", "Our tests had no ²H, and no ¹⁴N in a molecule. Where water or a CH₃, NH₃ or NH₄ group turns, a measured coupling is an average, and can be far smaller.", "The remaining notes are on the crystal's structure and ground state.", "Without a U, the gap in r²SCAN+rVV10 of a compound with moments on an open d shell can be several times too narrow.", "r²SCAN+rVV10 can choose the wrong magnetic order, or give one to a crystal that really has none."], "structure": {"cell": {"a": 5.661, "b": 8.641, "c": 12.666, "alpha": 85.59, "beta": 84.66, "gamma": 74.27}, "sites": [["N", "2i", 0.0202, 0.7663, 0.9374], ["N", "2i", 0.0537, 0.4276, 0.1468], ["N", "2i", 0.3253, 0.8913, 0.0809], ["H", "2i", 0.049, 0.4536, 0.3599], ["H", "2i", 0.1208, 0.3624, 0.6933], ["H", "2i", 0.1324, 0.05, 0.2771], ["H", "2i", 0.1994, 0.6235, 0.1531], ["H", "2i", 0.2626, 0.2033, 0.5751], ["H", "2i", 0.3058, 0.7966, 0.7], ["H", "2i", 0.3328, 0.2089, 0.1208], ["H", "2i", 0.3018, 0.4034, 0.8566], ["H", "2i", 0.3733, 0.4385, 0.208], ["H", "2i", 0.3937, 0.6457, 0.9656], ["H", "2i", 0.4161, 0.0536, 0.4127], ["H", "2i", 0.4646, 0.6558, 0.5332], ["Mn", "1a", 0, 0, 0], ["C", "2i", 0.0667, 0.5609, 0.311], ["C", "2i", 0.064, 0.1177, 0.3474], ["C", "2i", 0.113, 0.7183, 0.4685], ["C", "2i", 0.1465, 0.279, 0.1104], ["C", "2i", 0.1372, 0.2033, 0.5153], ["C", "2i", 0.1832, 0.7977, 0.639], ["C", "2i", 0.1871, 0.5153, 0.2017], ["C", "2i", 0.1861, 0.5189, 0.8791], ["C", "2i", 0.2206, 0.6399, 0.3683], ["C", "2i", 0.2292, 0.6401, 0.9313], ["C", "2i", 0.2239, 0.1191, 0.4241], ["C", "2i", 0.2719, 0.7188, 0.5465], ["C", "2i", 0.4957, 0.9067, 0.1216], ["O", "2i", 0.4326, 0.6351, 0.3357], ["S", "2i", 0.2717, 0.0683, 0.8223]], "relaxed_in": "r²SCAN+rVV10", "starting_structure": "a measured one from the Crystallography Open Database"}, "values": {"sites": {"N1": {"Vzz_1e21_V_per_m2": -5.64, "asymmetry": 0.37, "isotope": "14N", "quadrupole_coupling_size_MHz": 2.79, "highest_NQR_line_MHz": 2.35}, "N2": {"Vzz_1e21_V_per_m2": -4.59, "asymmetry": 0.11, "isotope": "14N", "quadrupole_coupling_size_MHz": 2.27, "highest_NQR_line_MHz": 1.76}, "N3": {"Vzz_1e21_V_per_m2": -3.51, "asymmetry": 0.13, "isotope": "14N", "quadrupole_coupling_size_MHz": 1.74, "highest_NQR_line_MHz": 1.36}, "H1": {"Vzz_1e21_V_per_m2": 2.68, "asymmetry": 0.05, "isotope": "2H", "quadrupole_coupling_size_MHz": 0.185, "highest_NQR_line_MHz": 0.141}, "H2": {"Vzz_1e21_V_per_m2": 2.68, "asymmetry": 0.08, "isotope": "2H", "quadrupole_coupling_size_MHz": 0.185, "highest_NQR_line_MHz": 0.142}, "H3": {"Vzz_1e21_V_per_m2": 2.85, "asymmetry": 0.05, "isotope": "2H", "quadrupole_coupling_size_MHz": 0.197, "highest_NQR_line_MHz": 0.15}, "H4": {"Vzz_1e21_V_per_m2": 2.62, "asymmetry": 0.06, "isotope": "2H", "quadrupole_coupling_size_MHz": 0.181, "highest_NQR_line_MHz": 0.138}, "H5": {"Vzz_1e21_V_per_m2": 2.8, "asymmetry": 0.07, "isotope": "2H", "quadrupole_coupling_size_MHz": 0.193, "highest_NQR_line_MHz": 0.148}, "H6": {"Vzz_1e21_V_per_m2": 2.87, "asymmetry": 0.06, "isotope": "2H", "quadrupole_coupling_size_MHz": 0.198, "highest_NQR_line_MHz": 0.152}, "H7": {"Vzz_1e21_V_per_m2": 2.86, "asymmetry": 0.11, "isotope": "2H", "quadrupole_coupling_size_MHz": 0.197, "highest_NQR_line_MHz": 0.154}, "H8": {"Vzz_1e21_V_per_m2": 2.93, "asymmetry": 0.11, "isotope": "2H", "quadrupole_coupling_size_MHz": 0.203, "highest_NQR_line_MHz": 0.157}, "H9": {"Vzz_1e21_V_per_m2": 2.71, "asymmetry": 0.06, "isotope": "2H", "quadrupole_coupling_size_MHz": 0.187, "highest_NQR_line_MHz": 0.143}, "H10": {"Vzz_1e21_V_per_m2": 2.96, "asymmetry": 0.07, "isotope": "2H", "quadrupole_coupling_size_MHz": 0.205, "highest_NQR_line_MHz": 0.157}, "H11": {"Vzz_1e21_V_per_m2": 2.87, "asymmetry": 0.05, "isotope": "2H", "quadrupole_coupling_size_MHz": 0.198, "highest_NQR_line_MHz": 0.152}, "H12": {"Vzz_1e21_V_per_m2": 2.89, "asymmetry": 0.05, "isotope": "2H", "quadrupole_coupling_size_MHz": 0.2, "highest_NQR_line_MHz": 0.152}, "Mn": {"Vzz_1e21_V_per_m2": 7.95, "asymmetry": 0.22, "Vzz_axis": "at 89° to its shortest bond (to N)", "isotope": "55Mn", "quadrupole_coupling_size_MHz": 63.4, "highest_NQR_line_MHz": 18.8}, "C1": {"Vzz_1e21_V_per_m2": 0.82, "asymmetry": 0.7}, "C2": {"Vzz_1e21_V_per_m2": 3.4, "asymmetry": 0.09}, "C3": {"Vzz_1e21_V_per_m2": 2.4, "asymmetry": 0.37}, "C4": {"Vzz_1e21_V_per_m2": -1.85, "asymmetry": 0.21}, "C5": {"Vzz_1e21_V_per_m2": 3.23, "asymmetry": 0.1}, "C6": {"Vzz_1e21_V_per_m2": 3.05, "asymmetry": 0.07}, "C7": {"Vzz_1e21_V_per_m2": 3.58, "asymmetry": 0.28}, "C8": {"Vzz_1e21_V_per_m2": -2.41, "asymmetry": 0.47}, "C9": {"Vzz_1e21_V_per_m2": 5.01, "asymmetry": 0.14}, "C10": {"Vzz_1e21_V_per_m2": -1.89, "asymmetry": 0.02}, "C11": {"Vzz_1e21_V_per_m2": 3.02, "asymmetry": 0.08}, "C12": {"Vzz_1e21_V_per_m2": 3.28, "asymmetry": 0.11}, "C13": {"Vzz_1e21_V_per_m2": -3.32, "asymmetry": 0.03}, "O": {"Vzz_1e21_V_per_m2": -18.2, "asymmetry": 0.29, "isotope": "17O", "quadrupole_coupling_size_MHz": 11.2, "highest_NQR_line_MHz": 3.32}, "S": {"Vzz_1e21_V_per_m2": 20.7, "asymmetry": 0.12, "isotope": "33S", "quadrupole_coupling_size_MHz": 34.7, "highest_NQR_line_MHz": 17.4}}}, "ground_state": {"method": "r²SCAN+rVV10", "program": "dft", "energy_above_hull_meV_per_atom": 207, "magnetic_order": "antiferromagnetic"}, "notes_on_the_results": {"notes": ["By Löwdin's projections, Mn's d orbitals hold 5.23 electrons, and dxy + dx²−y² − (dxz + dyz)/2 − dz² is +0.02, with z along the axis of Vzz. These counts move charge from anions to cations, so they compare only between sites with like neighbours, and to about 0.03 electron. A positive imbalance makes Vzz more positive, but uneven p orbitals, which aren't counted, often outweigh it.", "The remaining notes are on the crystal's structure and ground state.", "Its volume ends 7% smaller than in the measured structure from which it began. The calculation leaves out thermal and zero-point expansion."]}, "run_times": {"this_property": ["r²SCAN+rVV10 single point with electric field gradients (122 atoms, 48 k-points, spin-polarised): 2.9 min on 16 vCPUs (AMD EPYC).", "r²SCAN+rVV10 single point (122 atoms, 48 k-points, spin-polarised): 3.8 min on 16 vCPUs (AMD EPYC).", "Together these used 1.8 vCPU-hours."]}}